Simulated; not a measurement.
{"formula": "CsLiHgSe2", "space_group": "I-4m2", "property": "refractive index and optical absorption", "method": {"name": "r²SCAN+rVV10 by independent particles, moved to HSE06's gap, without excitons, local fields, phonons or spin–orbit coupling", "program": "dft", "known_error": "In our tests on 54 crystals with direct gaps over 1.2 eV, it missed the refractive index measured below the gap by 3% on average, while Abbe numbers were about a quarter too high, and absorption near the edge was often only half the measured."}, "notes": ["If p, d or f levels of Hg form a band edge, spin–orbit coupling mixes them, which can shrink the spread between polarisations.", "The onsets share the error of HSE06's gap. In our tests on 150 semiconductors to which it gave 1 to 4 eV, HSE06 missed the measured gap by 0.3 eV on average, and was up to about 1 eV too narrow in ionic ones.", "The remaining notes are on the crystal's structure and ground state.", "The gap in r²SCAN+rVV10 is typically 20 to 30% too narrow, by our tests."], "caution": "Some of these results are doubtful; see the notes after them.", "structure": {"cell": {"a": 4.377, "c": 14.563}, "sites": [["Cs", "2a", 0, 0, 0], ["Li", "2c", 0, 0.5, 0.25], ["Hg", "2d", 0, 0.5, 0.75], ["Se", "4e", 0, 0, 0.3567]], "relaxed_in": "r²SCAN+rVV10", "starting_structure": "a calculated one from the Alexandria database"}, "values": {"refractive_index_at_long_wavelengths": 2.42, "electronic_permittivity": 5.85, "refractive_index_at_589_nm": 2.74, "refractive_index_at_589_nm_by_polarisation": {"across c": 2.77, "along c": 2.67}, "birefringence_at_long_wavelengths": 0.047, "birefringence_at_589_nm": 0.106, "abbe_number": null, "onset_of_direct_absorption_at_1_per_μm_eV": 1.84, "onset_above_band_gap_eV": 0.07, "onset_of_direct_absorption_at_10_per_μm_eV": 2.78, "direct_absorption_at_589_nm_per_μm": 4.3, "efficiency_of_an_ideal_solar_cell_0.5_μm_thick_by_direct_absorption_percent": 25.4}, "ground_state": {"method": "r²SCAN+rVV10", "program": "dft", "energy_above_hull_meV_per_atom": 0, "magnetic_order": "none"}, "notes_on_the_results": {"notes": ["Every transition is moved up by 0.47 eV, which makes the least direct gap 1.76 eV, as in HSE06. That is also its band gap.", "The transition across r²SCAN+rVV10's least direct gap, at Γ, is allowed: its Kane energy 2|p|²/m is 2.17 eV, as a mean over polarisations (0.00 across c and 6.5 along c). Another strong transition lies only 0.08 eV higher, and isn't counted.", "Some polarisation reaches 1 per μm at 1.78 eV, and at 1.87 eV all of them do, a spread of 0.09 eV. By axis, it is first reached at 1.87 eV across c and 1.78 eV along c.", "Up to 9 eV, the mean ε₂, smoothed by 0.1 eV, has peaks of 4.9 at 3.1 eV, 8.3 at 6.5 eV and 7.0 at 7.2 eV.", "Light of 589 nm lies above the direct gap, so the index there is the real part of a complex one, which we haven't tested and which can change fast with the wavelength. The mean index rises by 0.0370 from 656 to 486 nm, for an Abbe number of 46.9, which doesn't count, since the crystal absorbs at or near those wavelengths.", "Sunlight (AM1.5G) offers 20.7 mA/cm² above the band gap of 1.76 eV, of which a film 500 nm thick on a mirror, with no reflection at its front, absorbs 18.9. With only the radiative loss of a perfect absorber with that gap, a film's efficiency would be 25.4%.", "Spin–orbit coupling, which is left out, narrows the least direct gap by 0.10 eV, and may move the onsets by as much."]}, "run_times": {"this_property": ["HSE06 single point with band energies (5 atoms, 147 k-points, bands at 1 k-point): 13 s on 16 vCPUs (Intel Xeon).", "r²SCAN+rVV10 single point with independent-particle optics (5 atoms, 147 k-points, 58 bands, k·p interpolation between the k-points): 36 s on 4 vCPUs (Intel Xeon).", "r²SCAN+rVV10 single point with independent-particle optics (5 atoms, 147 k-points, 1 k-point for the optics, 9 empty bands): 23 s on 4 vCPUs (Intel Xeon).", "Together these used 7.4 vCPU-minutes."]}}